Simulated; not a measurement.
{"material": "amorphous In₇₃Ga₂₇ oxide", "nominal_atomic_percent": {"Ga": 10.8, "In": 29.2, "O": 60.0}, "how_its_cells_were_made": "The learned potential PET-MAD-S 1.6 cooled 6 melts of about 100 atoms (starting temperature 3300 to 3700 K) at 76 to 250 K/ps, with its pressure corrected to DFT's, to 45% of their starting temperature, and then to 300 K in a few ps. VASP, in r²SCAN+rVV10 without spin, then relaxed each glass's atoms and volume at 0 K. Springs kept the hot anions from pairing. So fast a quench leaves more disorder than a real glass has, and the composition may really crystallise or unmix.", "cell": "Number 4 of 6. One cell's values scatter about the glass's.", "atoms_in_the_cell": {"Ga": 10, "In": 30, "O": 60}, "structure": {"method": "A learned potential's quench, last relaxed in r²SCAN+rVV10 by our DFT code.", "cubic_cell_side_angstrom": 10.886, "positions_angstrom": {"Ga": [[3.44, 5.42, 8.21], [8.23, 0.88, 2.85], [10.12, 9.13, 4.29], [3.56, 4.09, 10.88], [1.66, 0.62, 5.17], [5.91, 10.46, 8.07], [4.94, 2.32, 8.71], [4.83, 8.2, 5.93], [3.84, 8.29, 9.06], [9.98, 8.4, 1.24]], "In": [[5.53, 4.15, 3.0], [10.39, 5.86, 3.64], [3.94, 2.65, 5.83], [6.8, 4.83, 10.8], [1.96, 8.31, 2.82], [9.2, 3.37, 1.47], [1.56, 8.51, 6.62], [1.15, 3.91, 7.34], [10.27, 2.57, 4.99], [6.7, 7.03, 8.26], [8.59, 3.23, 8.47], [0.5, 0.3, 2.24], [0.99, 8.9, 9.84], [3.01, 5.78, 4.66], [9.84, 6.19, 6.43], [8.74, 9.39, 7.35], [9.43, 6.11, 9.59], [3.85, 10.17, 0.57], [9.4, 0.55, 10.56], [1.59, 1.89, 10.58], [2.85, 2.35, 2.75], [4.68, 7.15, 1.66], [7.01, 1.57, 5.79], [1.32, 5.66, 0.9], [7.26, 7.71, 4.1], [7.02, 4.83, 5.97], [0.37, 0.59, 7.83], [6.92, 8.79, 0.19], [5.98, 1.61, 0.46], [5.03, 10.58, 3.45]], "O": [[9.08, 1.22, 8.66], [3.14, 7.8, 5.32], [0.12, 7.57, 5.4], [5.76, 9.08, 4.65], [4.26, 3.79, 7.7], [8.84, 7.29, 7.87], [3.46, 3.83, 4.11], [1.01, 9.79, 4.03], [2.14, 3.68, 1.16], [4.88, 6.1, 3.53], [10.74, 7.2, 10.77], [0.73, 9.27, 1.28], [10.55, 0.72, 5.84], [4.69, 9.12, 7.54], [1.01, 1.73, 3.68], [6.71, 7.78, 2.07], [0.49, 0.07, 9.95], [5.76, 10.61, 1.36], [9.5, 10.45, 2.94], [8.42, 5.94, 4.76], [8.44, 3.02, 6.31], [6.77, 0.78, 3.9], [10.85, 4.56, 5.29], [8.62, 8.89, 5.27], [5.94, 3.39, 5.01], [10.42, 5.03, 1.77], [1.88, 2.35, 6.16], [3.68, 2.41, 10.14], [10.28, 4.89, 8.03], [2.38, 5.45, 6.68], [2.41, 5.01, 9.72], [9.01, 2.48, 3.39], [3.8, 9.15, 2.46], [7.06, 9.1, 8.88], [2.02, 10.53, 6.7], [10.72, 9.34, 7.93], [4.83, 2.48, 1.97], [7.35, 4.96, 8.0], [7.29, 10.75, 6.88], [10.64, 1.84, 0.9], [2.89, 9.77, 9.74], [8.0, 1.41, 1.05], [4.91, 8.36, 10.72], [6.4, 3.01, 9.77], [9.74, 7.76, 2.92], [1.54, 6.29, 3.25], [2.12, 7.65, 8.46], [8.89, 4.18, 10.35], [3.54, 0.93, 4.37], [2.65, 7.21, 1.02], [5.4, 0.54, 9.54], [7.49, 6.72, 10.3], [8.89, 9.46, 0.23], [6.16, 6.86, 6.15], [0.81, 2.46, 8.75], [4.69, 6.63, 8.68], [4.86, 5.14, 0.72], [5.23, 1.43, 7.04], [7.29, 4.25, 1.85], [2.43, 0.75, 1.33]]}}, "density": {"method": "The volume that VASP's r²SCAN+rVV10 gave after the learned potential's quench.", "known_error": "It was 4% from the measured density (root mean square) in 45 oxide glasses and dense films.", "g_per_cm3": 6.57}, "thermal_conductivity": {"method": "Calculated by the harmonic theory of Allen and Feldman, in r²SCAN+rVV10 without spin, by our plane-wave PAW DFT code. That relaxed the cell's atoms again at its volume, to 0.003 eV/Å, and found its force constants by perturbation theory, at 500 eV and Γ. They were interpolated to 4×4×4 wavevectors, with the long-ranged forces of the Born charges. A mode's diffusivity sums its couplings to the others by the heat flux, and we gave that sum's delta function a Gaussian's standard deviation of 1 meV, which is four spacings of the lower half of the modes. The modes have Bose–Einstein statistics, and the structure is frozen at every temperature. Anharmonicity, the long free paths of sound waves, any electrons' heat and a film's interfaces are left out.", "known_error": "It usually reads low, and it failed its check on films. For about 55 bulk oxide glasses at room temperature, it gave a median 0.8 of the measured value, and 0.65 to 1.1 for eight in ten. About a quarter of those were measured as diffusivities, which we multiplied by our own heat capacities. For 19 oxide and nitride films the median was 0.8 too, but that range was 0.5 to 1.6, and it predicted the changes between one laboratory's films no better than assuming none. In–Zn and In–Ga–Zn oxides read 0.45 to 0.75, and no oxide of Hf or Zr could be checked. Other temperatures are nearly unchecked, and the cold values can be much lower still, as Si₃N₄'s was at 100 K.", "at_300_k_w_per_m_k": 0.794, "along_x_y_and_z_at_300_k_w_per_m_k": [0.775, 0.786, 0.822], "by_temperature_w_per_m_k": {"100 K": 0.453, "150 K": 0.59, "200 K": 0.684, "250 K": 0.749, "300 K": 0.794, "400 K": 0.848, "500 K": 0.877, "600 K": 0.894}}, "dielectric_response": {"method": "Perturbation theory in r²SCAN+rVV10 by our DFT code, on a shifted 2×2×2 mesh, with the ions' part from the harmonic modes at Γ. One soft mode can dominate that part in a cell.", "known_error": "These weren't themselves checked against measurements. In 356 oxide cells both constants were a median 2% above those of a method in VASP, whose static constant erred by about 25% against measured oxides. That one was 1.6 to 1.8 times too high for five of nine films with much La or Zr, and only 0.4 to 0.6 of the four highest measured constants, those of Nb₂O₅, SrTa₂O₆, LaLuO₃ and a bismuth borate.", "electronic_dielectric_constant": 4.35, "static_dielectric_constant": 17.2, "mean_born_charges_e": {"Ga": 2.95, "In": 3.26, "O": -2.12}}, "notes_on_the_results": {"remarks": ["3 of the 6 melts showed Bragg peaks at first, and ended amorphous only when cooled again, faster."]}, "run_times": ["r²SCAN+rVV10 relaxation, perturbation theory with a field and Allen–Feldman sums in our DFT code (100 atoms): 675 s on 16 vCPUs (AMD EPYC)."]}